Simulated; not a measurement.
{"formula": "Th2S3", "space_group": "Pnma", "property": "relaxed structure and ground state", "method": {"name": "r²SCAN0", "program": "dft", "in_general": "The crystal is relaxed with density functional theory in a plane-wave PAW code, using r²SCAN0, a hybrid of r²SCAN with a quarter of exact exchange, with spin. DFT starts from a learned potential's guess (PET-MAD or PET-OMat) where that lies near the starting structure, and from the starting structure too where the guess goes far. A few collinear magnetic orders are tried wherever a moment survives, and the relaxation keeps the starting symmetry unless such an order lowers it. All this is at 0 K, for perfectly ordered crystals, without zero-point energy, spin–orbit coupling, a Hubbard U or long-range dispersion forces. Here r²SCAN relaxes each crystal first and searches its magnetic orders. r²SCAN0 then relaxes it again on a coarser k-mesh, and its energy is corrected to the usual mesh by the change that r²SCAN shows between the two. In HSE06, where we tested it, that leaves an error of about 2 meV per atom in an insulator, and up to 20 in a metal. Where both functionals give a crystal no moments and a gap of over 0.15 eV, and r²SCAN shows that the coarser mesh displaces its structure, that is corrected in the same way."}, "notes": ["Thorium has no stable isotope, so this crystal is radioactive."], "caution": "Some of these results are doubtful; see the notes after them.", "structure": {"cell": {"a": 10.827, "b": 3.924, "c": 11.04}, "sites": [["Th", "4c", 0.0243, 0.25, 0.1834], ["Th", "4c", 0.198, 0.25, 0.5175], ["S", "4c", 0.1243, 0.25, 0.9448], ["S", "4c", 0.2867, 0.25, 0.2008], ["S", "4c", 0.4447, 0.25, 0.8774]], "relaxed_in": "r²SCAN0", "starting_structure": "a calculated one from the Materials Project", "before_relaxation": {"space_group": "Pnma", "cell": {"a": 10.877, "b": 3.933, "c": 10.972}, "sites": [["Th", "4c", 0.0184, 0.25, 0.1841], ["Th", "4c", 0.1953, 0.25, 0.5145], ["S", "4c", 0.1241, 0.25, 0.9446], ["S", "4c", 0.2811, 0.25, 0.2023], ["S", "4c", 0.4469, 0.25, 0.8764]]}}, "values": {"volume_Å3_per_atom": 23.45, "density_g_per_cm3": 7.93, "formation_energy_eV_per_atom": -2.361, "band_gap_eV": 0.39, "least_direct_gap_eV": 0.65, "magnetic_order": "none"}, "notes_on_the_results": {"notes": ["Relaxed Th₂S₃: space group Pnma, 20 atoms in the primitive cell, 23.45 Å³ per atom, 7.93 g/cm³", "Neighbours: Th1 has 7 S at 2.85 to 2.92 Å and 6 Th at 3.92 to 4.17 Å. Th2 has 8 S (7 at 2.82 to 2.98 and 1 at 3.63 Å). S1 has 5 Th (1 at 2.85, 2 at 2.86 and 2 at 2.90 Å). S2 has 5 Th (4 at 2.82 to 2.87 and 1 at 3.63 Å). S3 has 5 Th (2 at 2.92, 2 at 2.94 and 1 at 2.98 Å).", "Formation energy: −2.361 eV per atom, from fcc Th (space group Fm-3m) and orthorhombic S₈ (space group Fddd).", "Magnetism: no moments. r²SCAN gives moments, which didn't survive in r²SCAN0. Weak ones can be lost as a run starts, so that isn't certain.", "r²SCAN0 began from r²SCAN's result, and ran on a coarser k-mesh. r²SCAN makes this crystal a metal, unlike r²SCAN0, so it can't correct the energy for that mesh, which may leave it off by up to about 20 meV per atom.", "r²SCAN had relaxed the crystal to 23.48 Å³ per atom.", "Band gap (r²SCAN0): 0.39 eV, indirect, from a point near k = (0, 0.33, 0.4) to a point near k = (0, 0.22, 0). At their nearest, the two edges' k-points lie 0.29 Å⁻¹ apart. The least direct gap is 0.65 eV, at a point near k = (0.06, 0.25, 0). Here k is in the reciprocal axes of the conventional cell. On this structure r²SCAN has no gap. r²SCAN0 is meant for wide gaps. In our tests, those that it put under 5 eV were 0.8 eV too wide on average."], "on_the_method": {"caveats": ["Here k is in the reciprocal axes of the conventional cell. On this structure r²SCAN has no gap. r²SCAN0 is meant for wide gaps. In our tests, those that it put under 5 eV were 0.8 eV too wide on average."]}}, "run_times": {"this_calculation": ["r²SCAN single point, 4 runs (20 atoms): from 24 s (32 k-points) to 43 s (84 k-points, light settings) on 4 vCPUs, summing to 2.3 min.", "r²SCAN single point, 12 runs (20 atoms): from 15 s to 79 s (both of those: 84 k-points, spin-polarised, light settings) on 16 vCPUs, summing to 7.4 min.", "r²SCAN relaxation, 2 runs (20 atoms, 90 k-points, 6 steps): 19 s and 45 s (spin-polarised) on 16 vCPUs (AMD EPYC).", "r²SCAN single point (20 atoms, 84 k-points, spin-polarised, light settings): 2.4 min on 16 vCPUs (Intel Xeon).", "r²SCAN0 single point (20 atoms, 32 k-points, spin-polarised): 4.8 min on 32 vCPUs (AMD EPYC).", "r²SCAN0 single point, 2 runs (20 atoms, 32 k-points): 33 to 45 s each on 32 vCPUs (AMD EPYC).", "r²SCAN0 relaxation, 3 runs (20 atoms, 32 k-points, 8 steps): from 2.4 min to 8.3 min (spin-polarised) on 32 vCPUs (AMD EPYC), summing to 18 min.", "r²SCAN single point with band energies (20 atoms, 96 k-points, bands at 120 k-points): 21 s on 16 vCPUs (AMD EPYC).", "r²SCAN0 single point with band energies, 4 runs (20 atoms, 32 k-points): from 40 s (bands at 5 k-points) to 43 s (bands at 10 k-points) on 32 vCPUs (AMD EPYC), summing to 2.8 min.", "Together these used 17 vCPU-hours."]}}